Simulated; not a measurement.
{"formula": "Ni2HfSn", "space_group": "Fm-3m", "property": "the elastic constants, and the bulk, shear and Young's moduli, in a hybrid", "method": {"name": "small strains in a hybrid, starting from the crystal as relaxed in HSEsol", "program": "dft", "run_in": "HSEsol", "as_run": ["The DFT code strained the relaxed crystal in HSEsol. Its stresses are corrected for a coarse k-mesh by runs of r²SCAN. r²SCAN has next to no gap there, so that correction is rough."], "in_general": "The crystal is strained slightly along each independent direction, in the hybrid that relaxed it and its own magnetic order. Each cell's atoms are relaxed on a coarse k-mesh, and r²SCAN's change of stress on a fine one corrects for that, except in a magnetic or correlated insulator, or where a strain nearly closes r²SCAN's gap. The moduli are Hill's means at 0 K. The DFT code relaxes the crystal and each strained cell's atoms, and gives the stresses. Our own scripts combine them and fit the constants.", "caveats": ["Those differ slightly, which adds to the error of any difference between the runs, and can by itself fail a check."]}, "caution": "Some of these results are doubtful; see the notes after them.", "structure": {"cell": {"a": 6.172}, "sites": [["Ni", "8c", 0.25, 0.25, 0.25], ["Hf", "4a", 0, 0, 0], ["Sn", "4b", 0.5, 0.5, 0.5]], "relaxed_in": "HSEsol", "starting_structure": "a measured one from the Crystallography Open Database"}, "values": {"bulk_modulus_in_GPa": 181, "shear_modulus_in_GPa": 68, "Young's_modulus_in_GPa": 180}, "notes_on_the_results": {"notes": ["The DFT code strained the relaxed crystal in HSEsol. Its stresses are corrected for a coarse k-mesh by runs of r²SCAN. r²SCAN has next to no gap there, so that correction is rough.", "Elastic constants in GPa (atoms relaxed under strains of about 2%): C₁₁ = 234, C₁₂ = 154, C₄₄ = 96.1.", "A polycrystal, by Hill's mean: bulk modulus 181 GPa, shear modulus 67.6 GPa, Young's modulus 180 GPa, Poisson's ratio 0.33.", "With 512 k-points on the coarse mesh in place of 343, the bulk and shear moduli are 181 and 67.2 GPa, and single strains' stiffnesses move by up to 2%.", "Held at the hybrid's lattice and not its own, and with its atoms relaxed, r²SCAN gives a bulk modulus of 191 GPa and a shear modulus of 62.5 GPa."], "on_the_method": {"caveats": ["With 512 k-points on the coarse mesh in place of 343, the bulk and shear moduli are 181 and 67.2 GPa, and single strains' stiffnesses move by up to 2%."]}}, "run_times": {"this_calculation": ["r²SCAN relaxation in a fixed cell for the elastic constants, 3 runs (4 atoms, 17×17×17 k-mesh): from 7 s (1 step) to 48 s (3 steps) on 16 vCPUs, summing to 83 s.", "HSEsol relaxation in a fixed cell for the elastic constants, 2 runs (4 atoms, 7×7×7 k-mesh, 1 step): 49 to 83 s each on 16 vCPUs (Intel Xeon).", "r²SCAN single point for the elastic constants, 4 runs (4 atoms): from 6 s (7×7×7 k-mesh) to 7 s (8×8×8 k-mesh) on 4 vCPUs (Intel Xeon), summing to 27 s.", "r²SCAN single point for the elastic constants, 2 runs (4 atoms, 17×17×17 k-mesh): 52 to 61 s each on 4 vCPUs (Intel Xeon).", "HSEsol single point for the elastic constants, 2 runs (4 atoms, 8×8×8 k-mesh): 50 to 86 s each on 16 vCPUs (AMD EPYC).", "Together these used 1.7 vCPU-hours."]}}